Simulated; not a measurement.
{"property": "binding of a point defect to a dislocation", "host": "GaAs", "host_structure": "zinc-blende", "dislocation": "30° Shockley partial", "burgers_vector": "1/6⟨112⟩, 2.31 Å long", "line": "⟨110⟩", "glide_plane": "{111}", "core": "As core", "form": "glide set, with its core atoms paired along the line", "defect": "P in place of As", "series": ["Substitutes for As, and its vacancy, at the 30° Shockley partial (As core) in GaAs, by defect", "P in place of As at the dislocations of GaAs, by dislocation"], "definition": "The defect's energy in the perfect crystal less that at its best place found at the core, each over the same cell without it, so that a positive value means attraction. The defect is defined by the atoms added and removed, and may take any shape. The main value has the Fermi level at the middle of each method's own gap, and on each side the charge that HSE06 makes stable there, among those found. The cores' own bands keep their filling.", "cell": "A periodic cell of 576 atoms, 16.0 Å long along the line, has two straight dislocations of opposite sign, joined by a ribbon of intrinsic stacking fault. Each lies 19 Å from the nearest other, and the cell was strained to cancel its mean stress, except along the line. The two cores are chemically unlike, and can carry opposite charges, which shifts each one's electrostatic potential. One dislocation takes the defect.", "method": "Plane-wave PAW DFT in our DFT code, at 0 K, with no vibrations or spin–orbit coupling. Every run has a cutoff of 330 eV (the middle of its fade, and below the program's default for many elements), with our DFT code's larger frozen core for As, and Gaussian smearing of 0.01 eV. r²SCAN relaxed the structures, at its own lattice. The values in HSE06 and a dielectric-dependent r²SCAN hybrid (8.6% exact exchange, which is 1/ε∞ in r²SCAN) are single points on those. Each supercell's energy follows our DFT code's search for lower electronic states, magnetic ones included. The reference is a perfect supercell of 576 atoms with the same length along the line. Forces are under 0.02 eV/Å, at the k-point (¼, ¼, ¼). Charged cells have Kumagai and Oba's correction, with r²SCAN's static permittivity (a mean of 13.7), and the two cells are aligned by the potential at the atoms farthest from the cores. A charge counts only where our own test finds its carriers bound to the defect, and not spread through the cell or along a core. A carrier that only a hybrid's own relaxation would trap is missed.", "search": "At the core the learned potential PET-MAD made 62 relaxations, from unlike sites and from random leaps. At each charge of the main search another learned potential relaxed 41 starts. DFT relaxed 17 structures: the lowest of those and some sites picked for their strain or bonding, and at other charges its own lowest and some with a bond opened. The perfect crystal was searched likewise, with 3 in DFT.", "known_errors": "This kind of calculation missed its small check against measurements. In Si, r²SCAN binds neutral O 44% and neutral B 90% more strongly than measured, and neutral Au 53% more weakly, though measurements average over sites. A weaker check of sites, mostly against images of nitride alloys, passed with 9 of 10: in eight cases in GaN, AlN and diamond (four from one experiment) r²SCAN puts the solute on the observed side of the core, as its size alone would, and in GaN it picks the dislocation that gathers more Al, but not the one that gathers more Mg. Binding energies in other hosts, and the charge levels, are unchecked. In 15 repeats, a cell with 1.8 times the atoms changed r²SCAN's binding by 0.025 eV (3%) on average, and by up to 0.08 eV (20%) for a charged dopant in GaAs. In 5, a longer line changed it by 0.016 eV (1%) on average. In 29 random cases, two searches from different seeds, one twice as wide and neither with exchanges of atoms, gave main values within 0.05 eV in 25. For a vacancy and an interstitial in SiC they differed by 0.6 and 0.7 eV (19 and 66%). In 6 cases the energy at some charge differed by over 0.1 eV, so the other charges and the levels are less sure. On 67 bindings in 14 semiconductors, r²SCAN in VASP differed by 0.024 eV (2%) on average, and at most by 0.18 eV (43%), for Cu in InP. That leaves out five in which VASP ended in another spin state, and those in which it gave no value. In 58 tests of r²SCAN, PBEsol and RPBE on small cells, these settings gave forces within 0.5% of those at 600 eV with the default cores.", "charge": {"at_the_core": 0, "in_the_perfect_crystal": 0}, "binding_energy_eV": {"r²SCAN": 0.11, "HSE06": 0.11, "dielectric-dependent r²SCAN hybrid": 0.11}, "agreement": "All find attraction. They span 0.00 eV, or 0% of their mean size.", "by_charge": {"+2": {"r²SCAN at the core": "leaves holes in a band", "r²SCAN in the perfect crystal": "leaves holes in a band"}, "0": {"r²SCAN at the core": "4 Ga at 2.34–2.37 Å, 0.0 μB", "r²SCAN in the perfect crystal": "4 Ga at 2.39 Å, 0.0 μB", "binding_eV": {"r²SCAN": 0.11, "HSE06": 0.11}}, "−2": {"r²SCAN at the core": "4 Ga at 2.34–2.38 Å, 0.0 μB, but not stable while the clean core is neutral, so the core itself may hold these carriers", "r²SCAN in the perfect crystal": "leaves electrons in a band"}}, "charge_levels": {"about": "Transitions between the charges that count, in eV above the perfect crystal's valence edge, so with no shallow, hydrogen-like ones. HSE06 has only the charges that r²SCAN makes stable in or near its gap, at the core or in the crystal. The core's are given only within the window in which the clean core stays neutral, as judged by the clean array's bands and by opening a bond to trap two carriers.", "r²SCAN": {"crystal's_gap": 0.96, "in_the_perfect_crystal": "none found", "window": [0.1, 0.65], "at_the_core": "none found", "binding_eV_with_the_Fermi_level_at_the_window's_ends": [0.11, 0.11]}, "HSE06": {"crystal's_gap": 1.36, "in_the_perfect_crystal": "none found", "window": [0.12, 0.93], "at_the_core": "none found", "binding_eV_with_the_Fermi_level_at_the_window's_ends": [0.11, 0.11]}}, "by_place": {"about": "r²SCAN's binding at each unlike place that it relaxed, with the charge 0 there and in the perfect crystal. It leaves out 2 where the defect didn't hold that charge or the other dislocation changed, which may be lower.", "columns": ["x from the core's middle (Å)", "y", "the clean site's volume (% over the crystal's)", "nearest atoms", "binding (eV)"], "rows": [[1.0, -4.3, -4.8, "4 Ga at 2.34–2.37 Å", 0.11], [3.2, -0.8, -4.0, "4 Ga at 2.34–2.40 Å", 0.06], [-3.6, -0.8, -3.7, "4 Ga at 2.33–2.41 Å", 0.05], [9.7, 9.0, 0.1, "4 Ga at 2.39 Å", 0.0, "between the dislocations"], [-0.2, -1.0, 4.6, "3 Ga + 1 As at 2.36–2.47 Å", -0.07], [-2.0, 2.4, 6.4, "4 Ga at 2.42–2.45 Å", -0.1]]}, "structures_in_r²SCAN": {"about": "Of the main states. Atoms are given in Å from the guest, with z along the line, and at the core y normal to {111}. The crystal's nearest neighbours are 2.45 Å apart. A Löwdin charge depends on its basis, and suits only a comparison of the two places.", "clean_core": {"period_ang": 8.02, "in_8.02_ang_of_line": {"rings_of_3_4_5_or_7_atoms": {"5": 3}, "atoms_without_their_four_usual_neighbours": {"As bonded to 1 As and 3 Ga": 2}}, "shortest_and_longest_bonds_ang": {"Ga–As": [2.4, 2.56], "As–As": [2.53, 2.53]}, "least_and_greatest_bond_angle_deg": [91, 124]}, "at_the_core": {"ang_from_the_core's_middle": 4.4, "side": "the extra half-plane's (compressed)", "clean_site's_Voronoi_volume_percent_over_the_crystal's": -4.8, "clean_site's_neighbours": {"Ga": 4}, "electron's_potential_energy_at_the_clean_site_over_the_far_atoms'_eV": -0.02, "nearest_atoms": "4 Ga at 2.34–2.37 Å", "ang_off_its_site": 0.01, "host_atoms_that_moved_over_0.3_bonds": 0, "Lowdin_charge_e": -0.07, "moment_added_to_the_cell_muB": 0.0, "atoms": ["P 0.00 0.00 0.00", "Ga -1.20 0.85 -1.82", "Ga -0.02 -2.34 0.00", "Ga -1.16 0.85 1.89", "Ga 2.17 0.94 -0.18", "As -1.16 3.25 1.29", "As -1.23 3.26 -1.23", "As 3.35 0.18 1.83", "As 1.10 -3.10 2.01", "As 1.11 -3.10 -2.04", "As -2.35 -3.11 0.12", "As -3.51 0.11 -1.77", "As -0.11 0.22 -3.98", "As 3.35 0.17 -2.19", "As -0.11 0.22 4.01", "As 2.21 3.41 -0.33", "As -3.48 0.13 2.19"]}, "in_the_perfect_crystal": {"nearest_atoms": "4 Ga at 2.39 Å", "ang_off_its_site": 0.0, "host_atoms_that_moved_over_0.3_bonds": 0, "Lowdin_charge_e": -0.07, "moment_added_to_the_cell_muB": 0.0, "relaxation_volume_from_the_cell's_pressure_ang3": -5.4, "atoms": ["P 0.00 0.00 0.00", "Ga 0.00 -2.39 0.00", "Ga 2.25 0.80 0.00", "Ga -1.12 0.79 -1.95", "Ga -1.13 0.80 1.95", "As -1.15 3.26 -1.99", "As -1.15 3.26 1.99", "As -3.45 0.00 -1.99", "As 1.15 -3.26 1.99", "As 2.30 3.26 0.00", "As 3.45 0.00 1.99", "As -3.45 0.00 1.99", "As 1.15 -3.26 -1.99", "As -2.30 -3.26 0.00", "As 3.45 0.00 -1.99", "As 0.00 0.00 3.99", "As 0.00 0.00 -3.99"]}}, "run_times": ["r²SCAN relaxation of the host alone in the dipole's cell, with a search for lower electronic states, in our DFT code (576 atoms): 48 s on one H200.", "a search of a defect's sites and shapes, with the learned potential PET-MAD, 2 runs (576 atoms): 145 to 249 s each on 16 vCPUs (AMD EPYC, Intel Xeon).", "r²SCAN relaxation of the defect in the dipole's cell, with a search for lower electronic states, in our DFT code, 17 runs (576 atoms): 46 to 77 s each on one H100.", "relaxations with a learned potential, and not DFT, 6 runs (576 atoms): 3 to 9 s each on one shared H100.", "r²SCAN relaxation of the host after the guest has left, in the dipole's cell, with a search for lower electronic states, in our DFT code (576 atoms): 47 s on one H100.", "HSE06 single point of the defect in the dipole's cell, with a search for lower electronic states, in our DFT code, 2 runs (576 atoms): 98 to 99 s each on one H100.", "HSE06 single point of the host alone in the dipole's cell, with a search for lower electronic states, in our DFT code (576 atoms): 93 s on one H100.", "r²SCAN relaxation of carriers that the clean core traps, in the dipole's cell, with a search for lower electronic states, in our DFT code (576 atoms): 52 s on one H200.", "r²SCAN relaxation of carriers that the clean core traps, in the dipole's cell, with a search for lower electronic states, in our DFT code (576 atoms): 54 s on one H100.", "HSE06 single point of carriers that the clean core traps, in the dipole's cell, with a search for lower electronic states, in our DFT code (576 atoms): 89 s on one H200.", "dielectric-dependent r²SCAN hybrid single point of the defect in the dipole's cell, with a search for lower electronic states, in our DFT code (576 atoms): 126 s on one H100.", "dielectric-dependent r²SCAN hybrid single point of the host alone in the dipole's cell, with a search for lower electronic states, in our DFT code (576 atoms): 113 s on one H200.", "r²SCAN relaxation of the host alone in the perfect supercell, with a search for lower electronic states, in our DFT code (576 atoms): 41 s on one H100.", "r²SCAN relaxation of the defect in the perfect supercell, with a search for lower electronic states, in our DFT code, 3 runs (576 atoms): 44 to 58 s each on one H100.", "HSE06 single point of the defect in the perfect supercell, with a search for lower electronic states, in our DFT code (576 atoms): 99 s on one H100.", "HSE06 single point of the host alone in the perfect supercell, with a search for lower electronic states, in our DFT code (576 atoms): 87 s on one H200.", "dielectric-dependent r²SCAN hybrid single point of the defect in the perfect supercell, with a search for lower electronic states, in our DFT code (576 atoms): 128 s on one H100.", "dielectric-dependent r²SCAN hybrid single point of the host alone in the perfect supercell, with a search for lower electronic states, in our DFT code (576 atoms): 114 s on one H200."]}